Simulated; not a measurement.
{"formula": "C21H28N2O6", "space_group": "P1", "property": "electric field gradients and quadrupole couplings", "method": {"name": "r²SCAN+rVV10", "program": "dft", "known_error": "In our tests on 74 crystals, 83 quadrupole couplings of various elements lay typically 10% from the measured ones, and within 25% four times in five, though small ones can be far off."}, "notes": ["The gradients are for atoms at rest. Vzz is the tensor's principal value of largest size. A coupling is the size of eQVzz/h, for the isotope's tabulated quadrupole moment Q (Stone, IAEA, INDC(NDS)-0833, 2021). A site's number counts its element's sites in the structure's order.", "Our tests had no ²H, and no ¹⁴N in a molecule. Where water or a CH₃, NH₃ or NH₄ group turns, a measured coupling is an average, and can be far smaller.", "The remaining notes are on the crystal's structure and ground state.", "In a crystal of molecules, the gap in r²SCAN+rVV10 was typically 35 to 45% narrower than by G₀W₀ in our tests."], "caution": "Some of these results are doubtful; see the notes after them.", "values": {"sites": {"C1": {"Vzz_1e21_V_per_m2": 3.64, "asymmetry": 0.17}, "C2": {"Vzz_1e21_V_per_m2": 4.97, "asymmetry": 0.23}, "C3": {"Vzz_1e21_V_per_m2": 0.66, "asymmetry": 0.86}, "C4": {"Vzz_1e21_V_per_m2": 3.88, "asymmetry": 0.15}, "C5": {"Vzz_1e21_V_per_m2": 3.0, "asymmetry": 0.05}, "C6": {"Vzz_1e21_V_per_m2": 3.46, "asymmetry": 0.1}, "C7": {"Vzz_1e21_V_per_m2": 3.36, "asymmetry": 0.63}, "C8": {"Vzz_1e21_V_per_m2": 3.28, "asymmetry": 0.06}, "C9": {"Vzz_1e21_V_per_m2": -4.0, "asymmetry": 0.0}, "C10": {"Vzz_1e21_V_per_m2": 3.67, "asymmetry": 0.18}, "C11": {"Vzz_1e21_V_per_m2": 3.29, "asymmetry": 0.57}, "C12": {"Vzz_1e21_V_per_m2": 2.58, "asymmetry": 0.35}, "C13": {"Vzz_1e21_V_per_m2": 2.14, "asymmetry": 0.14}, "C14": {"Vzz_1e21_V_per_m2": 3.68, "asymmetry": 0.4}, "C15": {"Vzz_1e21_V_per_m2": 3.99, "asymmetry": 0.33}, "C16": {"Vzz_1e21_V_per_m2": 0.54, "asymmetry": 0.87}, "C17": {"Vzz_1e21_V_per_m2": 2.78, "asymmetry": 0.46}, "C18": {"Vzz_1e21_V_per_m2": -3.92, "asymmetry": 0.78}, "C19": {"Vzz_1e21_V_per_m2": 0.59, "asymmetry": 0.44}, "C20": {"Vzz_1e21_V_per_m2": 0.75, "asymmetry": 0.65}, "C21": {"Vzz_1e21_V_per_m2": 3.51, "asymmetry": 0.11}, "H1": {"Vzz_1e21_V_per_m2": 2.68, "asymmetry": 0.03, "isotope": "2H", "quadrupole_coupling_size_MHz": 0.185, "highest_NQR_line_MHz": 0.14}, "H2": {"Vzz_1e21_V_per_m2": 2.72, "asymmetry": 0.03, "isotope": "2H", "quadrupole_coupling_size_MHz": 0.188, "highest_NQR_line_MHz": 0.142}, "H3": {"Vzz_1e21_V_per_m2": 2.81, "asymmetry": 0.01, "isotope": "2H", "quadrupole_coupling_size_MHz": 0.194, "highest_NQR_line_MHz": 0.146}, "H4": {"Vzz_1e21_V_per_m2": 2.81, "asymmetry": 0.06, "isotope": "2H", "quadrupole_coupling_size_MHz": 0.194, "highest_NQR_line_MHz": 0.149}, "H5": {"Vzz_1e21_V_per_m2": 2.71, "asymmetry": 0.03, "isotope": "2H", "quadrupole_coupling_size_MHz": 0.188, "highest_NQR_line_MHz": 0.142}, "H6": {"Vzz_1e21_V_per_m2": 2.55, "asymmetry": 0.06, "isotope": "2H", "quadrupole_coupling_size_MHz": 0.176, "highest_NQR_line_MHz": 0.135}, "H7": {"Vzz_1e21_V_per_m2": 4.09, "asymmetry": 0.1, "isotope": "2H", "quadrupole_coupling_size_MHz": 0.283, "highest_NQR_line_MHz": 0.219}, "H8": {"Vzz_1e21_V_per_m2": 2.79, "asymmetry": 0.06, "isotope": "2H", "quadrupole_coupling_size_MHz": 0.193, "highest_NQR_line_MHz": 0.147}, "H9": {"Vzz_1e21_V_per_m2": 2.57, "asymmetry": 0.07, "isotope": "2H", "quadrupole_coupling_size_MHz": 0.178, "highest_NQR_line_MHz": 0.136}, "H10": {"Vzz_1e21_V_per_m2": 3.03, "asymmetry": 0.16, "isotope": "2H", "quadrupole_coupling_size_MHz": 0.209, "highest_NQR_line_MHz": 0.165}, "H11": {"Vzz_1e21_V_per_m2": 2.47, "asymmetry": 0.07, "isotope": "2H", "quadrupole_coupling_size_MHz": 0.171, "highest_NQR_line_MHz": 0.131}, "H12": {"Vzz_1e21_V_per_m2": 2.84, "asymmetry": 0.06, "isotope": "2H", "quadrupole_coupling_size_MHz": 0.196, "highest_NQR_line_MHz": 0.15}, "H13": {"Vzz_1e21_V_per_m2": 2.63, "asymmetry": 0.03, "isotope": "2H", "quadrupole_coupling_size_MHz": 0.182, "highest_NQR_line_MHz": 0.138}, "H14": {"Vzz_1e21_V_per_m2": 2.81, "asymmetry": 0.08, "isotope": "2H", "quadrupole_coupling_size_MHz": 0.195, "highest_NQR_line_MHz": 0.15}, "H15": {"Vzz_1e21_V_per_m2": 2.53, "asymmetry": 0.06, "isotope": "2H", "quadrupole_coupling_size_MHz": 0.175, "highest_NQR_line_MHz": 0.134}, "H16": {"Vzz_1e21_V_per_m2": 2.71, "asymmetry": 0.02, "isotope": "2H", "quadrupole_coupling_size_MHz": 0.187, "highest_NQR_line_MHz": 0.141}, "H17": {"Vzz_1e21_V_per_m2": 2.7, "asymmetry": 0.04, "isotope": "2H", "quadrupole_coupling_size_MHz": 0.187, "highest_NQR_line_MHz": 0.142}, "H18": {"Vzz_1e21_V_per_m2": 2.76, "asymmetry": 0.06, "isotope": "2H", "quadrupole_coupling_size_MHz": 0.191, "highest_NQR_line_MHz": 0.146}, "H19": {"Vzz_1e21_V_per_m2": 2.44, "asymmetry": 0.03, "isotope": "2H", "quadrupole_coupling_size_MHz": 0.168, "highest_NQR_line_MHz": 0.128}, "H20": {"Vzz_1e21_V_per_m2": 2.81, "asymmetry": 0.02, "isotope": "2H", "quadrupole_coupling_size_MHz": 0.194, "highest_NQR_line_MHz": 0.147}, "H21": {"Vzz_1e21_V_per_m2": 2.74, "asymmetry": 0.05, "isotope": "2H", "quadrupole_coupling_size_MHz": 0.189, "highest_NQR_line_MHz": 0.144}, "H22": {"Vzz_1e21_V_per_m2": 2.54, "asymmetry": 0.05, "isotope": "2H", "quadrupole_coupling_size_MHz": 0.175, "highest_NQR_line_MHz": 0.134}, "H23": {"Vzz_1e21_V_per_m2": 2.5, "asymmetry": 0.06, "isotope": "2H", "quadrupole_coupling_size_MHz": 0.173, "highest_NQR_line_MHz": 0.132}, "H24": {"Vzz_1e21_V_per_m2": 2.67, "asymmetry": 0.08, "isotope": "2H", "quadrupole_coupling_size_MHz": 0.184, "highest_NQR_line_MHz": 0.142}, "H25": {"Vzz_1e21_V_per_m2": 2.77, "asymmetry": 0.01, "isotope": "2H", "quadrupole_coupling_size_MHz": 0.192, "highest_NQR_line_MHz": 0.144}, "H26": {"Vzz_1e21_V_per_m2": 2.76, "asymmetry": 0.08, "isotope": "2H", "quadrupole_coupling_size_MHz": 0.191, "highest_NQR_line_MHz": 0.147}, "H27": {"Vzz_1e21_V_per_m2": 2.82, "asymmetry": 0.03, "isotope": "2H", "quadrupole_coupling_size_MHz": 0.195, "highest_NQR_line_MHz": 0.148}, "H28": {"Vzz_1e21_V_per_m2": 2.52, "asymmetry": 0.05, "isotope": "2H", "quadrupole_coupling_size_MHz": 0.174, "highest_NQR_line_MHz": 0.133}, "O1": {"Vzz_1e21_V_per_m2": -17.6, "asymmetry": 0.9, "isotope": "17O", "quadrupole_coupling_size_MHz": 10.9, "highest_NQR_line_MHz": 2.93}, "O2": {"Vzz_1e21_V_per_m2": -17.8, "asymmetry": 0.18, "isotope": "17O", "quadrupole_coupling_size_MHz": 11.0, "highest_NQR_line_MHz": 3.29}, "O3": {"Vzz_1e21_V_per_m2": -16.6, "asymmetry": 0.96, "isotope": "17O", "quadrupole_coupling_size_MHz": 10.3, "highest_NQR_line_MHz": 2.73}, "O4": {"Vzz_1e21_V_per_m2": -16.3, "asymmetry": 0.99, "isotope": "17O", "quadrupole_coupling_size_MHz": 10.1, "highest_NQR_line_MHz": 2.68}, "O5": {"Vzz_1e21_V_per_m2": -18.6, "asymmetry": 0.89, "isotope": "17O", "quadrupole_coupling_size_MHz": 11.5, "highest_NQR_line_MHz": 3.11}, "O6": {"Vzz_1e21_V_per_m2": -17.7, "asymmetry": 0.98, "isotope": "17O", "quadrupole_coupling_size_MHz": 10.9, "highest_NQR_line_MHz": 2.9}, "N1": {"Vzz_1e21_V_per_m2": -7.88, "asymmetry": 0.03, "Vzz_axis": "towards a neighbouring C", "isotope": "14N", "quadrupole_coupling_size_MHz": 3.89, "highest_NQR_line_MHz": 2.95}, "N2": {"Vzz_1e21_V_per_m2": -9.02, "asymmetry": 0.33, "Vzz_axis": "at 59° to its shortest bond (to C)", "isotope": "14N", "quadrupole_coupling_size_MHz": 4.46, "highest_NQR_line_MHz": 3.71}}}, "structure": {"cell": {"a": 4.659, "b": 9.206, "c": 12.488, "alpha": 70.47, "beta": 79.58, "gamma": 74.14}, "sites": [["C", "1a", 0, 0, 0], ["C", "1a", 0.013, 0.5875, 0.7993], ["C", "1a", 0.0076, 0.0421, 0.2799], ["C", "1a", 0.1101, 0.8121, 0.8493], ["C", "1a", 0.1246, 0.9867, 0.8028], ["C", "1a", 0.215, 0.0364, 0.8943], ["C", "1a", 0.2854, 0.4094, 0.4813], ["C", "1a", 0.3161, 0.5638, 0.4273], ["C", "1a", 0.4141, 0.4181, 0.1478], ["C", "1a", 0.453, 0.6321, 0.4814], ["C", "1a", 0.5135, 0.3899, 0.6346], ["C", "1a", 0.5601, 0.5439, 0.5874], ["C", "1a", 0.647, 0.4339, 0.054], ["C", "1a", 0.7075, 0.6112, 0.6464], ["C", "1a", 0.7973, 0.7882, 0.1482], ["C", "1a", 0.8126, 0.0145, 0.3932], ["C", "1a", 0.8505, 0.5271, 0.7403], ["C", "1a", 0.8944, 1.0019, 0.1902], ["C", "1a", 0.9284, 0.0623, 0.4798], ["C", "1a", 0.9976, 0.7622, 0.7643], ["C", "1a", 1.0033, 0.8241, 0.0386], ["H", "1a", 0.0236, 0.1659, 0.2469], ["H", "1a", 0.1339, 0.7944, 0.6825], ["H", "1a", 0.1576, -0.004, 0.4965], ["H", "1a", 0.1814, 0.3526, 0.4404], ["H", "1a", 0.2366, 0.9701, 0.2915], ["H", "1a", 0.2333, 0.7557, 0.0556], ["H", "1a", 0.2173, 0.2473, 0.9054], ["H", "1a", 0.2309, 0.6289, 0.3453], ["H", "1a", 0.3349, 0.7393, 0.8699], ["H", "1a", 0.3285, 0.1194, 0.6673], ["H", "1a", 0.4414, 0.9661, 0.9147], ["H", "1a", 0.4816, 0.7522, 0.4415], ["H", "1a", 0.5488, 0.4556, 0.9753], ["H", "1a", 0.5792, 0.3179, 0.7185], ["H", "1a", 0.5651, 0.8515, 0.1324], ["H", "1a", 0.5822, 0.0821, 0.379], ["H", "1a", 0.7451, 0.5327, 0.0454], ["H", "1a", 0.7, 0.7372, 0.6094], ["H", "1a", 0.6636, 0.0696, 0.1721], ["H", "1a", 0.7885, 0.0427, 0.5609], ["H", "1a", 0.826, 0.3264, 0.0674], ["H", "1a", 0.7689, 0.8309, 0.7482], ["H", "1a", 0.7705, 0.069, 0.9814], ["H", "1a", 0.811, 0.6615, 0.1863], ["H", "1a", 0.8064, 0.8892, 0.4262], ["H", "1a", 0.8694, 0.4006, 0.7751], ["H", "1a", 0.9299, 0.188, 0.4478], ["H", "1a", 0.8989, 0.0583, 0.7813], ["O", "1a", 0.0877, 0.0404, 0.0879], ["O", "1a", 0.1634, 0.4941, 0.8765], ["O", "1a", 0.2132, 0.1989, 0.8479], ["O", "1a", 0.3323, 0.0057, 0.7046], ["O", "1a", 0.9077, 0.786, 0.9519], ["O", "1a", 0.8976, 0.8389, 0.2287], ["N", "1a", 0.2234, 0.4066, 0.2214], ["N", "1a", 0.3787, 0.324, 0.584]], "relaxed_in": "r²SCAN+rVV10", "starting_structure": "a measured one from the Crystallography Open Database"}, "ground_state": {"method": "r²SCAN+rVV10", "program": "dft", "energy_above_hull_meV_per_atom": 205, "magnetic_order": "none"}, "notes_on_the_results": {"notes": ["By Löwdin's projections, N1's p orbital along the axis of Vzz holds 1.50 electrons, and the two across it 1.13 each on average; N2's p orbital along the axis of Vzz holds 1.58 electrons, and the two across it 1.15 each on average. These counts move charge from anions to cations, so they compare only between sites with like neighbours, and to about 0.03 electron. In our tests such counts followed large changes of a gradient, but not always those of about 10%.", "Where the asymmetry is near 1, Vzz's sign and axis say little.", "The remaining notes are on the crystal's structure and ground state.", "Its volume ends 7% smaller than in the measured structure from which it began. The calculation leaves out thermal and zero-point expansion."]}, "run_times": {"this_property": ["r²SCAN+rVV10 single point with electric field gradients (57 atoms, 96 k-points): 36 s on 16 vCPUs (AMD EPYC).", "r²SCAN+rVV10 single point (57 atoms, 96 k-points): 55 s on 16 vCPUs (AMD EPYC).", "Together these used 24 vCPU-minutes."]}}